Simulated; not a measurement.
{"film": "amorphous In–Ga–Zn oxide (In:Ga:Zn = 3:2:1)", "defect": "one added H", "method": "Plane-wave PAW DFT in VASP 6.6.1, with the potentials In_d, Ga_d_GW, Zn, O and H, at 450 eV, in a periodic amorphous cell of about 72 metal atoms, made self-consistent at the one k-point (¼, ¼, ¼). Each run begins with a rough one in PBEsol, which in a charged cell gives a BRMIX warning, as it starts from neutral atoms. Every run is a single point at a structure that r²SCAN relaxed in our DFT code, in a cell that a learned potential had quenched. A defect's structure is a minimum from a search about one site. It needn't be the lowest there, nor its charge the stable one. The cell has one defect for about 100 O, and a uniform background cancels any charge. Its O are matched to the perfect film's by the least movement, which also names any vacant site, and a distance from the defect is from the nearest of that site and its H. r²SCAN and LAK are meta-GGAs, and HSE06 is a screened hybrid. A quadrupole coupling, as NMR sees it, is C_Q = eQV_zz/h, where V_zz is the largest principal value in size of the electric field gradient at the nucleus, with the atoms at rest and no spin. η is that tensor's asymmetry, from 0 to 1, and near 1 the sign of C_Q means little. Q is 2.85783 for ²H, −25.58 for ¹⁷O, 772 for ¹¹⁵In, 107 for ⁷¹Ga and 122 for ⁶⁷Zn, in mb (Pyykkö, Mol. Phys. 116, 1328, 2018), the last good to 8%. The cores are frozen, so their polarisation is left out. The atoms described are any H, any hydroxyl's O, the nearest metal to any H on metal and, where electrons are trapped, the nearby metal or pair of metals whose spheres gain most s electrons in r²SCAN. Beside an H, those must also match the metals that hold the electrons in our DFT code. If that leaves no O or no metal, the most changed one is added, which is that within 4 Å whose 1s level the defect moves most, up or down. In, Ga and Zn count as bonded to O within 2.65, 2.35 and 2.5 Å, and to H within 2.45, 2.2 and 2.25, and H to O within 1.3.", "film's_making": "The film is modelled by 8 cubic, periodic and stoichiometric cells of 174 atoms, with no surface and no hydrogen of their own. A learned potential cooled each from a melt, at 10 K/ps from 1,900 to 700 K, at no pressure. r²SCAN relaxed the cells to zero pressure, though a cube keeps a shear stress of about 1 GPa, and aged them: it put a vacancy (neutral, and +2) or a proton at each O, or a hydride beside each metal atom, relaxed, undid that and relaxed again, and kept any form that was over 0.04 eV lower with no O–O or metal–metal bond. A wider search can still find lower ones. A sputtered or ALD film isn't made so, and its structure may differ.", "known_errors": "Against PySCF's r²SCAN with all electrons in 11 small molecules, the gradients at In, Ga and Zn were on average 10 to 12% too small with the usual potentials, and 2 to 4% with semicore ones, which free the next s and p shells. With either they were about 4% too small at O, and 3% too large at H. In four cells of amorphous InGaZnO₄, semicore potentials raised In's by 10%, Ga's by 9% and Zn's by 4%. No value here is corrected for that. In five defects' cells with the usual potentials, a cutoff of 600 eV or four k-points moved an element's in r²SCAN by under 1% on average. No larger cell was tried, and no second code has repeated a film.", "lab_check": "Against seven measured couplings of Zn, Ga and O in crystalline oxides and hydroxides, r²SCAN's median miss was 20%, which misses our bar of 15%, LAK's 20% and HSE06's 18%. r²SCAN's were 20 to 26% too small at three Ga, 43% at the one Zn, and up to 17% too large at three O. With semicore potentials, which we tried afterwards, its median miss was 18%. We found none at In or H, or in a film.", "series": "Quadrupole couplings: added H atoms in amorphous In–Ga–Zn oxide (In:Ga:Zn = 3:2:1)", "cell": {"name": "cell 3, site 141", "atoms_with_no_defect": "In36 Ga24 Zn12 O102", "side_Å": 12.99, "film's_density_g/cm³": 6.15}, "charge": "+1", "hydrogen_is": "a hydroxyl", "atoms_within_4_Å_of_the_defect_or_described_below,_by_their_numbers_in_this_cell,_xyz_in_Å": "H 174: 0.00 0.00 0.00; O 149: -0.14 0.84 0.50; O 146: 0.43 -1.07 -1.23; Ga 49: 2.15 -0.78 -0.58; O 141: -2.19 -0.52 -1.02; O 148: 2.05 -0.83 1.30; Ga 53: -0.90 -0.32 -2.38; Ga 58: -0.01 2.50 -0.65; In 16: -2.22 0.93 1.10; O 97: -0.58 1.50 -2.21; In 18: 1.24 1.47 2.12; In 26: -1.73 -2.36 0.08; O 136: 0.03 -2.80 1.15; O 152: 0.32 -0.11 3.20; Ga 57: 0.66 -1.82 2.59; O 160: -2.54 -1.15 1.65; O 96: -1.81 2.77 -0.03; O 122: 2.99 0.73 -1.26; O 140: 1.14 3.13 0.69; Zn 62: 0.82 -3.01 -1.70; O 92: 2.78 -2.40 -1.20", "nuclei": [{"nucleus": "²H of atom 174", "is": "a hydroxyl's H", "neighbours_(and_how_many_O_each_metal_has)": "nearest O at 0.994 and 1.68 Å; its O has Ga at 2.02 Å (5 O), In at 2.17 Å (6 O), In at 2.21 Å (6 O)", "C_Q_MHz": {"r²SCAN": 0.201, "LAK": 0.199, "HSE06": 0.202}, "η": {"r²SCAN": 0.06, "LAK": 0.06, "HSE06": 0.06}}, {"nucleus": "¹⁷O of atom 149", "is": "a hydroxyl's O", "neighbours_(and_how_many_O_each_metal_has)": "Ga at 2.02 Å (5 O), In at 2.17 Å (6 O), In at 2.21 Å (6 O); H at 0.994 Å", "from_the_defect_Å": 0.99, "in_the_perfect_film": "Ga at 1.91 Å (5 O), In at 2.08 Å (5 O), In at 2.12 Å (6 O)", "moved_from_there_Å": 0.14, "in_the_perfect_film_in_r²SCAN": {"C_Q_MHz": 3.2, "η": 0.65}, "C_Q_MHz": {"r²SCAN": -4.59, "LAK": -4.88, "HSE06": -4.58}, "η": {"r²SCAN": 0.58, "LAK": 0.53, "HSE06": 0.57}}, {"nucleus": "⁷¹Ga of atom 58", "is": "the most changed metal within 4 Å", "neighbours": "O at 1.87, 1.89, 1.92, 1.94 and 2.02 Å; nearest metal Ga at 3.05 Å", "from_the_defect_Å": 2.59, "in_the_perfect_film": "O at 1.91, 1.91, 1.92, 1.95 and 1.98 Å; nearest metal In at 3.10 Å", "moved_from_there_Å": 0.1, "in_the_perfect_film_in_r²SCAN": {"C_Q_MHz": 24.8, "η": 0.42}, "C_Q_MHz": {"r²SCAN": 25.7, "LAK": 25.9, "HSE06": 26.6}, "η": {"r²SCAN": 0.23, "LAK": 0.23, "HSE06": 0.23}}], "other_atoms_within_4_Å": {"columns": "the atom (and its neighbours), its distance from the defect in Å, C_Q in MHz in the perfect film in r²SCAN, the same here in r²SCAN, LAK and HSE06, and η here in r²SCAN", "rows": ["O 146 (Ga2Zn, was InGa2Zn) 1.68 3.76 -3.48 -3.28 -3.65 0.92", "Ga 49 (4 O) 2.36 10.4 7.4 7.5 7.8 0.97", "O 141 (In2GaZn) 2.47 2.38 2.81 2.67 2.93 0.84", "O 148 (InGa3, was Ga3) 2.56 4.84 3.95 3.77 4.04 0.85", "Ga 53 (4 O) 2.57 -16.8 -20.3 -20.4 -21.0 0.45", "In 16 (6 O) 2.65 -249 202 200 213 0.89", "O 97 (In2Ga2) 2.74 -2.11 -2.38 -2.26 -2.41 0.40", "In 18 (6 O, was 5 O) 2.86 220 191 190 200 0.51", "In 26 (5 O, was 6 O) 2.92 195 212 211 224 0.10", "O 136 (InGaZn) 3.02 6.76 6.56 6.21 6.74 0.56", "O 152 (In2Ga) 3.22 4.60 4.89 4.48 5.16 0.37", "Ga 57 (5 O) 3.24 -25.4 -25.7 -26.0 -26.8 0.59", "O 160 (In4) 3.24 3.61 3.68 3.49 3.85 0.58", "O 96 (In2Ga2) 3.31 2.66 3.59 3.38 3.71 0.41", "O 122 (Ga2Zn) 3.32 -5.16 4.85 -4.54 5.05 0.97", "O 140 (In3Ga) 3.40 -1.95 2.30 2.09 2.50 0.88", "Zn 62 (5 O) 3.55 -14.3 -10.0 -10.2 -10.2 0.50", "O 92 (In2GaZn) 3.86 2.67 2.45 2.30 2.61 0.91"]}, "run_times": ["r²SCAN ground state, with core levels and field gradients, in VASP, 2 runs (174 to 175 atoms): 607 to 928 s each on 16 vCPUs (AMD EPYC).", "LAK ground state, with core levels and field gradients, in VASP (175 atoms): 746 s on 16 vCPUs (Intel Xeon).", "HSE06 ground state, with core levels and field gradients, in VASP (175 atoms): 4,700 s on 16 vCPUs (AMD EPYC)."]}